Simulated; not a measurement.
{"formula": "AgBr", "space_group": "Fm-3m", "property": "relaxed structure and ground state", "method": {"name": "B3LYP", "program": "dft", "in_general": "The crystal is relaxed with density functional theory in a plane-wave PAW code, using B3LYP, a hybrid functional that was fitted to molecules, with a fifth of exact exchange, with spin. DFT starts from a learned potential's guess (PET-MAD or PET-OMat) where that lies near the starting structure, and from the starting structure too where the guess goes far. A few collinear magnetic orders are tried wherever a moment survives, and the relaxation keeps the starting symmetry unless such an order lowers it. All this is at 0 K, for perfectly ordered crystals, without zero-point energy, spin–orbit coupling, a Hubbard U or long-range dispersion forces. Here r²SCAN relaxes each crystal first and searches its magnetic orders. B3LYP then relaxes it again on a coarser k-mesh, and its energy is corrected to the usual mesh by the change that r²SCAN shows between the two. In HSE06, where we tested it, that leaves an error of about 2 meV per atom in an insulator, and up to 20 in a metal. Where both functionals give a crystal no moments and a gap of over 0.15 eV, and r²SCAN shows that the coarser mesh displaces its structure, that is corrected in the same way."}, "structure": {"cell": {"a": 5.966}, "sites": [["Ag", "4a", 0, 0, 0], ["Br", "4b", 0.5, 0.5, 0.5]], "relaxed_in": "B3LYP", "starting_structure": "a measured one from the Crystallography Open Database", "before_relaxation": {"space_group": "Fm-3m", "cell": {"a": 5.772}, "sites": [["Ag", "4a", 0, 0, 0], ["Br", "4b", 0.5, 0.5, 0.5]]}}, "values": {"volume_Å3_per_atom": 26.54, "density_g_per_cm3": 5.87, "formation_energy_eV_per_atom": -0.523, "band_gap_eV": 2.33, "least_direct_gap_eV": 3.73, "magnetic_order": "none"}, "measured": ["Measured at an unlisted temperature: a = 5.772 Å (Hull and Keen, Physical Review B, 1999; COD 9011682). The relaxed volume is 10.4% larger."], "notes_on_the_results": {"notes": ["Relaxed AgBr: space group Fm-3m, 2 atoms in the primitive cell, 26.54 Å³ per atom, 5.87 g/cm³", "Neighbours: Ag has 6 Br at 2.98 Å [AgBr₆ octahedron]. Br has 6 Ag at 2.98 Å.", "Formation energy: −0.523 eV per atom, from fcc Ag (space group Fm-3m) and solid Br₂ (space group Cmce).", "Magnetism: no moments. No lower state with moments came from a search in r²SCAN.", "r²SCAN had relaxed the crystal to 24.20 Å³ per atom.", "Band gap (B3LYP): 2.33 eV, indirect, from L to Γ. The least direct gap is 3.73 eV, at Γ. On this structure r²SCAN's gap is 1.31 eV, and its least direct gap is 2.89 eV."]}, "run_times": {"this_calculation": ["r²SCAN single point, 7 runs: from 1 s (2 atoms, 128 k-points, light settings) to 2 s (2 atoms, 5×5×5 k-mesh) on 4 vCPUs, summing to 11 s.", "r²SCAN relaxation (2 atoms, 6×6×6 k-mesh, 4 steps): 4 s on 4 vCPUs (Intel Xeon 6975P-C).", "B3LYP relaxation (2 atoms, 5×5×5 k-mesh, 4 steps): 10 s on 16 vCPUs (Intel Xeon).", "r²SCAN single point with band energies, 2 runs (2 atoms, 6×6×6 k-mesh): 2 s (bands at 45 k-points) and 2 s (bands at 5 k-points) on 4 vCPUs (Intel Xeon).", "B3LYP single point with band energies (2 atoms, 7×7×7 k-mesh, bands at 1 k-point): 8 s on 16 vCPUs (Intel Xeon).", "Together these used 6.1 vCPU-minutes."]}}